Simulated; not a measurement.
{"formula": "PdTeSe2", "space_group": "P2/c", "property": "band gap", "method": {"name": "HSE06, without phonons or spin–orbit coupling", "program": "dft", "known_error": "In our tests HSE06 closed several narrow gaps, of up to 0.3 eV, and an optical one of 0.75 eV. A zero can also be false where the real crystal has a lower symmetry."}, "notes": ["The calculation keeps the crystal's symmetry, so it could miss a gap that needs orbitals or charges to order, or atoms to pair."], "values": {"band_gap_eV": 0.0, "band_gap_with_spin_orbit_eV": null}, "structure": {"cell": {"a": 7.877, "b": 3.913, "c": 6.32, "beta": 90.76}, "sites": [["Pd", "2e", 0, 0.2574, 0.25], ["Te", "2b", 0.5, 0.5, 0], ["Se", "4g", 0.1665, 0.2514, 0.9157]], "relaxed_in": "r²SCAN", "starting_structure": "a calculated one from the Alexandria database"}, "ground_state": {"method": "r²SCAN", "program": "dft", "energy_above_hull_meV_per_atom": 94, "band_gap_eV": 0.0, "band_gap_with_spin_orbit_eV": 0.0, "magnetic_order": "none"}, "notes_on_the_results": {"notes": ["HSE06 with spin–orbit coupling wasn't run, since so plain a metal would have no gap with it either."]}, "run_times": {"this_property": ["HSE06 single point with band energies (8 atoms, 105 k-points, bands at 12 k-points): 83 s on 16 vCPUs (Intel Xeon).", "HSE06 single point (8 atoms, 105 k-points): 59 s on 16 vCPUs (Intel Xeon).", "Together these used 38 vCPU-minutes."]}}